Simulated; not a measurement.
{"formula": "Pb2Se5", "space_group": "P1", "property": "surface energy and band edges", "of": {"face": "(1 0 0)", "terminations": ["Se, with Pb at 0.08 Å beneath it as cut", "2 Se, with Se at 0.10 Å beneath it as cut"]}, "method": {"name": "r²SCAN+rVV10 on a slab, with HSE06 for the band edges that are marked so", "program": "dft", "known_error": "In our tests on ten faces, ionisation energies were on average 0.4 eV off in HSE06 and 0.8 in r²SCAN, and up to 1.1 and 1.7 too low (MgO), and seven faces' affinities 0.3 and 0.4 eV off on average, and up to 0.9 and 1.2; the surface energy is untested."}, "notes": ["The band edges given are the crystal's own.", "Broken Se–Se bonds may be left dangling, and a face that rebonds can have a far lower energy and other band edges.", "The surface stress is rough: in our test on one face of a metal, it went from 0.8 to 1.9 N/m with the mesh and the thickness.", "The cut breaks 2.7 Pb–Se (3.03 Å) and 2.7 Se–Se (2.38 Å) bonds per nm², besides 8.0 Pb–Se (3.47 to 3.52 Å) contacts, for the two new faces together.", "The slab's two sides differ, so its energy and stress are their means, and any pair of numbers is in the order of the terminations.", "The slab is bare and stoichiometric. A learned potential (PET-OMat) chose its cut and starting positions, from which r²SCAN+rVV10 relaxed it, with its middle held. A reconstruction may have been missed.", "The remaining notes are on the crystal's structure and ground state.", "The ground state's two gaps alone don't show whether spin–orbit coupling has inverted the bands.", "Without spin–orbit coupling, the gap in r²SCAN+rVV10 of a compound of Pb, Bi or Po can be far wider than the real one, as it is in PbTe and Bi₂Te₃."], "caution": "Some of these results are doubtful; see the notes after them.", "structure": {"cell": {"a": 5.412, "b": 6.06, "c": 6.213, "alpha": 95.35, "beta": 94.67, "gamma": 106.42}, "sites": [["Pb", "1a", 0, 0, 0], ["Pb", "1a", 0.2205, 0.483, 0.4666], ["Se", "1a", -0.0156, -0.0627, 0.4948], ["Se", "1a", 0.1411, 0.5626, 0.99], ["Se", "1a", 0.5566, 0.5569, 0.8929], ["Se", "1a", 0.5732, 0.246, 0.2475], ["Se", "1a", 0.5778, 1.0054, 0.5402]], "relaxed_in": "r²SCAN+rVV10", "starting_structure": "a calculated one from the Alexandria database", "slab": {"atoms": 28, "thickness_A": 20.6, "surface_cell": {"a": 6.06, "b": 6.21, "gamma": 95.4}}}, "values": {"mean_surface_energy_J_per_m2": 0.43, "ionisation_energy_eV": [4.46, 5.27], "electron_affinity_eV": [4.19, 5.0], "ionisation_energy_hse06_eV": [4.67, 5.47], "electron_affinity_hse06_eV": [3.96, 4.76], "work_function_eV": [4.66, 5.47], "mean_tensile_surface_stress_averaged_over_directions_N_per_m": 0.4, "outer_atoms_move_out_from_slab_middle_A": [{"Se": -0.18}, {"Se": {"least": -0.15, "greatest": -0.04}}]}, "ground_state": {"method": "r²SCAN+rVV10", "program": "dft", "energy_above_hull_meV_per_atom": 88, "magnetic_order": "none"}, "notes_on_the_results": {"notes": ["The slab has no gap, because its faces have states of their own or charge passes between them. Moments or a larger reconstruction could open a gap and lower the energy.", "In the slab's middle the Fermi level lies 0.2 eV under the crystal's gap. In a thick crystal, charge would pass between the face and the inside and bend the bands, so the ionisation energy and the affinity may be too low by about as much.", "HSE06 was run on a mesh that is coarse for a slab with no gap, so its band edges are less sure.", "The values leave out spin–orbit coupling, which takes the crystal's gap from 0.27 to 0.20 eV, and can move both band edges. If it inverts the bands, the real face may have states that cross the gap.", "Another cut of this face, which the learned potential puts about as low or lower, wasn't calculated to the end or failed a check.", "The remaining notes are on the crystal's structure and ground state.", "The crystal's relaxation moved far from the starting structure."]}, "run_times": {"this_property": ["The learned potential PET-OMat, first guess at the structure, which DFT may not use (7 atoms): 11 s on 4 vCPUs (AMD EPYC).", "The learned potential PET-OMat, screening and relaxations of candidate slabs, 5 runs (at most 128 atoms): from 52 s (1 face) to 2.4 min (12 faces) on 16 vCPUs, summing to 6.3 min.", "r²SCAN+rVV10 single point, 30 runs: from 5 s (7 atoms, 180 k-points) to 5.5 min (84 atoms, 10 k-points, cell with vacuum) on 16 vCPUs, summing to 36 min.", "r²SCAN+rVV10 single point, 5 runs: from 11 s (7 atoms, 180 k-points) to 25 s (7 atoms, 990 k-points) on 16 vCPUs, summing to 86 s.", "r²SCAN+rVV10 single point (7 atoms, 1,080 k-points): 85 s on 4 vCPUs (AMD EPYC 9R45).", "r²SCAN+rVV10 relaxation in a fixed cell (28 atoms, 12 k-points, cell with vacuum, 9 steps): 81 s on 16 vCPUs (Intel Xeon).", "r²SCAN+rVV10 relaxation in a fixed cell, 5 runs (cell with vacuum): from 61 s (21 atoms, 16 k-points, 9 steps) to 5.4 min (84 atoms, 8 k-points, 12 steps) on 16 vCPUs, summing to 13 min.", "HSE06 single point with band energies (7 atoms, 80 k-points, bands at 8 k-points): 53 s on 16 vCPUs (Intel Xeon).", "HSE06 single point with band energies, 2 runs (7 atoms, 80 k-points): 31 s (bands at 14 k-points) and 38 s (bands at 15 k-points) on 16 vCPUs (AMD EPYC).", "r²SCAN+rVV10 single point with band energies, 2 runs (7 atoms, bands at 1 k-point): 18 s (80 k-points) and 23 s (112 k-points) on 4 vCPUs (Intel Xeon).", "r²SCAN+rVV10 single point with band energies (84 atoms, 10 k-points, bands at 11 k-points, cell with vacuum): 7.1 min on 16 vCPUs (Intel Xeon).", "HSE06 single point (21 atoms, 16 k-points, cell with vacuum): 3.2 min on 16 vCPUs (Intel Xeon).", "Together these used 19 vCPU-hours.", "These runs were for 10 cuts of its faces together."]}}